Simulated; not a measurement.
{"formula": "Ni2Si", "space_group": "Pnma", "property": "dilute substitutional solute", "of": {"solute": "As"}, "method": {"name": "r²SCAN supercell, relaxed in a fixed cell and corrected for its strain", "program": "dft", "known_error": "In pure non-magnetic metals, plain r²SCAN missed 22 measured heats of solution by 0.13 eV on average and up to 0.5, 32 changes of volume by 0.6 Å³ and up to 3.8, with transition metals' the worst, and 18 bindings with a vacancy by 0.07 eV and up to 0.2, and all three heats at saturation were 0.3 to 0.7 eV too high; no compound was checked."}, "notes": ["One atom of As took the place of one of Si or Ni in a supercell of 72 atoms that repeats every 9.3 Å, and the atoms were relaxed in the fixed cell. Each of three unlike sites was calculated.", "No site between the atoms was calculated. Each relaxation kept its starting symmetry, so a lower form with less would have been missed. Zero-point motion and the entropy of vibrations are left out.", "An element's sites are numbered in the order in which the structure lists them."], "structure": {"cell": {"a": 4.935, "b": 3.698, "c": 7.006}, "sites": [["Ni", "4c", 0.042, 0.25, 0.2058], ["Ni", "4c", 0.1707, 0.25, 0.56], ["Si", "4c", 0.2102, 0.25, 0.8857]], "relaxed_in": "r²SCAN", "starting_structure": "a measured one from the Crystallography Open Database"}, "values": {"replaces": "Si", "heat_of_solution_from_its_element_eV": 0.03, "chemical_potential_of_the_replaced_atom_for_that_heat_from_its_element_eV": -1.27, "heat_of_solution_at_saturation_eV": 0.54, "change_of_volume_Å3_per_solute_atom": 3.6}, "ground_state": {"method": "r²SCAN", "program": "dft", "energy_above_hull_meV_per_atom": 0, "magnetic_order": "none"}, "notes_on_the_results": {"notes": ["Its heat of solution on Si is 0.03 eV, counted from black As (space group Cmce, not its usual form). That is for the growth of the host that favours the solute most, with a chemical potential, counted from the element at 0 K, of −1.27 eV for Si, in equilibrium with solid Ni₃Si from the Materials Project. It would be 2.55 eV on Ni1 and 2.83 eV on Ni2, in the growth that favours each. At saturation the heat on Si is 0.54 eV, with chemical potentials, counted from the elements at 0 K, of −0.51 eV for As and −1.27 eV for Si, in equilibrium with solid Ni₁₁As₈ from the Materials Project and solid Ni₃Si from the Materials Project. The higher that is, the less dissolves.", "Relaxing moves the nearest atoms: 10 Ni by 0.03 Å outwards on average. By the cell's stress and the host's bulk modulus, each atom of As would swell the crystal by 3.6 Å³, or 34% of a mean atom's volume. No moment was put on the solute."]}, "run_times": {"this_property": ["Choice of a supercell: 2 s on 16 vCPUs (Intel Xeon).", "r²SCAN single point, 9 runs: from 42 s (12 atoms, 1,152 k-points) to 8.0 min (72 atoms, 192 k-points) on 16 vCPUs (Intel Xeon), summing to 34 min.", "r²SCAN relaxation in a fixed cell, 6 runs (72 atoms, 24 k-points): from 83 s (4 steps) to 2.5 min (5 steps) on 16 vCPUs (Intel Xeon), summing to 11 min.", "Together these used 12 vCPU-hours.", "Its runs, timed or not, include those on the perfect crystal, but not any shared ones behind its elements' energies and its competing phases."]}}